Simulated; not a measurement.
{"formula": "ZrAl2", "space_group": "P6_3/mmc", "property": "an error bar on a formation energy", "method": {"name": "BEEF-vdW's ensemble, starting from the crystal as relaxed in r²SCAN", "program": "VASP 6.6.1", "settings": {"compare": "elements"}, "run_in": "BEEF-vdW", "as_run": ["Energies in BEEF-vdW, by VASP. Each spread is one standard deviation over its ensemble of functionals, with the structures and densities held.", "The crystal was relaxed again in BEEF-vdW, without spin, as its ground state had no moments, and its volume grew by 0.6%."], "by_quantity": ["formation energy: BEEF-vdW, with its ensemble's spread"], "in_general": "The crystal, its elements and competing phases are relaxed in BEEF-vdW, which has an ensemble of variants (Wellendorff et al., 2012). All variants are GGAs with the same dispersion, so their spread misses shared errors. Of our 124 nonmagnetic compounds, 65% had a measured enthalpy within one spread. BEEF-vdW's formation enthalpies averaged 0.18 eV per atom too shallow for insulators, 0.12 for carbides, nitrides and borides, and about right for intermetallics. VASP gives the energies, their parts, forces and stresses, and ASE makes the ensemble's members from the parts. Our own scripts step the structures to their minima, take differences between phases, and work out the members' spread and shares."}, "notes": ["Energies in BEEF-vdW, by VASP. Each spread is one standard deviation over its ensemble of functionals, with the structures and densities held.", "It wasn't set against any competing phase."], "structure": {"cell": {"a": 5.283, "c": 8.728}, "sites": [["Zr", "4f", "1/3", "2/3", 0.0646], ["Al", "2a", 0, 0, 0], ["Al", "6h", 0.8292, 0.6584, 0.25]], "relaxed_in": "r²SCAN", "starting_structure": "a calculated one from the Materials Project"}, "values": {"formation_energy_in_BEEF-vdW_in_eV_per_atom": -0.557, "spread_of_the_formation_energy_over_BEEF-vdW's_ensemble_in_eV_per_atom": 0.032}, "notes_on_the_results": {"notes": ["The crystal was relaxed again in BEEF-vdW, without spin, as its ground state had no moments, and its volume grew by 0.6%.", "Formation energy: −0.557 eV per atom, with a spread of 0.032, from hcp Zr (space group P6_3/mmc) and fcc Al (space group Fm-3m)."], "on_the_method": {"uncertainty_of_the_calculation": {"formation energy": "0.03 eV per atom"}}}, "run_times": {"this_calculation": ["VASP, BEEF-vdW single point, 2 runs (12 atoms): 35 s (48 k-points, light settings) and 1.9 min (320 k-points) on 16 vCPUs (AMD EPYC).", "The learned potential PET-OMat, finite-difference Hessian to precondition DFT's relaxation, 2 runs (12 atoms): 9 to 11 s each on 4 vCPUs (AMD EPYC).", "VASP, BEEF-vdW relaxation, 2 runs (12 atoms, 3 steps): 3.3 min (144 k-points) and 5.6 min (320 k-points) on 16 vCPUs (AMD EPYC).", "VASP, BEEF-vdW single point with its error ensemble, 3 runs: from 16 s (1 atom, 19×19×19 k-mesh) to 2.7 min (12 atoms, 320 k-points) on 16 vCPUs (AMD EPYC), summing to 3.4 min.", "Together these used 4.0 vCPU-hours."]}}